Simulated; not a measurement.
{"step": "CoH(PF3)4* → Co(PF3)4* + H*", "covered_by": "N(CH3)2*, 4 in the cell, or 2.7 a nm²", "face": "CoSi₂(111)", "about": "Part of a network of reactions for the thermal atomic layer deposition of CoSi2 on itself. The slab was cut from the crystal at rev-vdW-DF2's lattice (a = 5.349 Å), and is 10.7 Å thick, with its lowest 50% of atoms held and Si outermost. In rev-vdW-DF2 it had the lowest surface energy of 18 endings of 9 low-index faces that aren't polar, each in its smallest cell, at chemical potentials midway between those of the film's equilibria with its two neighbouring solids. In rev-vdW-DF2's tests of this slab with Cl, CO and an adatom, a finer k-mesh than the energies' moved an energy of adsorption by up to 0.02 eV (1.6%), a wider cell (where the site was the same) by 0.01 eV (1.2%), and more held layers by 0.09 eV (7.5%), where the percentages are of those energies' mean size.", "method": "Plane-wave PAW DFT in our DFT code. rev-vdW-DF2 made the structures and vibrations, from starts that learned potentials proposed, and r²SCAN+rVV10, optB88-vdW and RPBE are single points on those structures. optB88-vdW is close kin to rev-vdW-DF2, so their agreement shows little. RPBE has no dispersion, so it binds large fragments too weakly, to the slab and to each other. A star marks what is adsorbed. Energies are electronic, with no zero-point energy unless they say so. PET-MAD ran with D3 dispersion. The slab is Co48Si96, with its lowest 72 atoms held, in a cell of 1.49 nm² by 32.5 Å, with a dipole correction. Its k-mesh is 2×2 shifted for structures and 3×3 shifted for energies, which are extrapolated from a Gaussian smearing of 0.2 eV. Each energy had a search for lower electronic states. rev-vdW-DF2's also tested for a magnet, and the other methods have spin only where it found one. In a bond or a structure the slab's atoms are marked (s) and the layer's (l), and z is from the slab's highest atom under the layer alone. Atoms count as bonded within 1.22 times the sum of their covalent radii plus 0.1 Å, and hollows of different stacking aren't told apart. Wavenumbers are with the slab held still, so by the reduced mass the stretch of a bond to one of its atoms is too low, by up to about half where that atom is much the lighter. The layer is held still too, so the stretch of a heavy atom's bond to one of its light atoms can be several times too low. The layer's copies are spectators, and whatever the equation names is added to them. Every structure has that same count, which stay whole on the slab but are arranged anew, and its energy is taken against the layer alone, as its own search arranged it, which needn't be the lowest way. What is added can squeeze the spectators into the rest of a small cell, which can cost more than on a wide face at this coverage. Only a metal atom that is added, bare or in a complex, may bond to spectators, and not if one of its ligands is their like. Any other bond to one counts as another species, and so as another step. Whether such a layer would form, or last at a process's temperature, isn't tested here. Each reactant and product is at its lowest found, in a cell of its own with the whole layer. But CoH(PF3)4* was sought by landing the free molecule, so a lower form may lie behind a barrier. A path may pass through such a form, and the values still count from the given one.", "the_layer_alone_in_rev-vdW-DF2": {"copies_by_their_bonds": {"N to 1 Co and 1 Si": 4}}, "search": "The learned potential PET-MAD began 18 scans and 40 guesses with the bonds half made, tried tops in 112 further arrangements of the spectators, and refined the lowest. DFT tried 3 of its lowest paths, and a lower one may exist. Moves between sites, of the spectators too, are taken to be faster than the step.", "known_errors": ["Against 15 barriers of small molecules on Ru, Rh, Ir and NiAl, derived from measurements (three are those of functionals that match molecular beams, one of them RPBE), the mean absolute error was 0.41 eV (46% of the mean size) in rev-vdW-DF2, 0.50 (55%) in r²SCAN+rVV10, 0.35 (39%) in optB88-vdW and 0.16 (18%) in RPBE. On average rev-vdW-DF2 put the 7 from the gas 0.56 eV (77%) too low, the 5 splittings on the surface 0.29 eV (31%) too low and the 3 recombinations 0.28 eV (22%) too high. In rev-vdW-DF2, 29 differences between them of over 0.2 eV (0.87 on average) were 58% off, and 86% had the right sign. So rev-vdW-DF2 missed our pass mark (0.2 eV and 25%, with differences under 50% off and 85% right in sign). RPBE met it. Trends between faces are barely tested. No measured case had a halogen, a precursor or a large ligand, or was on Mo or a silicide.", "In all 26 whole reactions that were checked against tabulated enthalpies (of metal halides, carbonyls and RuO₄), all four methods put the way from the gaseous precursor to the film too far uphill, by a mean 1.6 to 1.9 eV a molecule (47% to 57% of the mean size). Their spread doesn't show this error, and how it's shared among the steps is unknown.", "That check is of clean faces. Among spectators only two values were checked, water's binding among O on Ru and CO's barrier to burning among O on Rh (with 0.44 of a layer, against the measured 0.5), and the mean absolute error was 0.18 eV (20% of the mean size) in rev-vdW-DF2, 0.33 (37%) in r²SCAN+rVV10, 0.18 (21%) in optB88-vdW and 0.27 (30%) in RPBE. These are too few for a pass.", "A lower arrangement may exist. A fragment that is no step's reactant has seldom had such a start.", "Of 161 random states and tops on covered faces, a search twice as long from another seed found one lower by over 0.1 eV for 29 (18%), by 1.12 eV at most, and only a higher one for 25. It found one for 1 of the 2 that had none.", "In 14 random cases with no spin in the narrower cells, VASP's r²SCAN+rVV10 gave the saddles' heights over their two ends within 0.008 eV of this program's on average (1.0% of their mean size), and 0.04 eV at worst."], "outcome": "The top is a saddle that was converged on DFT's forces, with a negative curvature along its mode. DFT relaxations from its two sides gave the structures before and after it. Those could stop at 0.05 eV/Å, so either may be a shelf and no true minimum.", "top_above_the_reactants_eV": {"covered": {"rev-vdW-DF2": 0.14, "r²SCAN+rVV10": 0.24, "optB88-vdW": 0.1, "RPBE": 0.47, "range": "0.37 eV, 156% of their mean size (0.14 eV without RPBE)"}, "clean": {"rev-vdW-DF2": 0.88, "r²SCAN+rVV10": 0.97, "optB88-vdW": 0.88, "RPBE": 1.32}}, "top_above_the_free_molecule_eV": {"covered": {"rev-vdW-DF2": -0.67, "r²SCAN+rVV10": -0.69, "optB88-vdW": -1.06, "RPBE": 1.09, "range": "2.15 eV, 245% of their mean size (0.39 eV without RPBE)", "signs": "differ, but only by RPBE's"}, "clean": {"rev-vdW-DF2": 0.33, "r²SCAN+rVV10": 0.36, "optB88-vdW": 0.13, "RPBE": 1.59}}, "rise_of_the_top_from_the_clean_face_eV": {"rev-vdW-DF2": -1.0, "r²SCAN+rVV10": -1.05, "optB88-vdW": -1.19, "RPBE": -0.5, "range": "0.69 eV, 74% of their mean size (0.19 eV without RPBE)", "signs": "agree"}, "rates": {"about": "By transition-state theory, at kT/h over the highest in free energy of the top and the two sides, with no tunnelling, diffusion or count of equivalent paths. Where two fragments meet, a constant is per site, and is to be multiplied by both coverages. The adsorbate's atoms vibrate harmonically on a rigid slab, with imaginary modes and those under 50 cm⁻¹ raised to that, which understates the entropy of what is loosely bound. They leave out the layer's own vibrations and the entropy of its arrangements. The products apart have no energy here, so no rise to them is counted.", "°C": [200, 300, 400], "forward": {"rev-vdW-DF2_zero_point_change_to_the_top_eV": -0.13, "rev-vdW-DF2_prefactor_over_the_top_at_300_°C_per_s": "7.7e+12", "log10_rate_constant_per_s": {"rev-vdW-DF2": [12.7, 12.8, 12.9], "r²SCAN+rVV10": [11.6, 11.9, 12.1], "optB88-vdW": [13.0, 13.1, 13.1], "RPBE": [9.2, 9.9, 10.4], "range": [3.8, 3.2, 2.7], "range_without_RPBE": [1.4, 1.2, 1.0]}}, "from_the_gas": {"about": "Of an ideal gas that is trapped at every collision, and then either leaves or takes this step, on 15 sites a nm². It assumes a free way to where the path begins, which may be a ready hole in the layer, so the real chance may be orders of magnitude lower.", "collisions_per_site_and_s_at_10_Pa": [4000.0, 3600.0, 3300.0], "log10_chance_per_collision_if_the_way_in_is_free": {"rev-vdW-DF2": [0.0, 0.0, 0.0], "r²SCAN+rVV10": [0.0, 0.0, 0.0], "optB88-vdW": [0.0, 0.0, 0.0], "RPBE": [-15.7, -13.7, -12.2], "range": [15.7, 13.7, 12.2], "range_without_RPBE": [0.0, 0.0, 0.0]}}}, "in_rev-vdW-DF2": {"apart": {"CoH(PF3)4*": "it lies clear of the slab"}, "along_the_path": {"before": {"eV_against_the_top_on_the_structures_mesh": -0.19, "parting_Co1–H18_Å": 1.52, "bonded": "it lies clear of the slab"}, "top": {"eV_against_the_top_on_the_structures_mesh": 0.0, "parting_Co1–H18_Å": 1.93, "bonded": "H to 1 Si"}, "after": {"eV_against_the_top_on_the_structures_mesh": -0.22, "parting_Co1–H18_Å": 2.94, "bonded": "H to 1 Si"}}, "at_the_top": {"bonds_to_the_slab_Å": {"H18–Si(s)": [1.85]}, "own_bonds_Å": {"Co1–P3": 2.06, "F2–P3": 1.59, "P3–F4": 1.59, "P3–F5": 1.59, "Co1–P7": 2.06, "F6–P7": 1.59, "P7–F8": 1.59, "P7–F9": 1.59, "Co1–P11": 2.06, "F10–P11": 1.59, "P11–F12": 1.59, "P11–F13": 1.59, "Co1–P15": 2.08, "F14–P15": 1.58, "P15–F16": 1.58, "P15–F17": 1.58}, "bader_charge_e": -0.68, "bader_charges_e": {"Co1": -0.01, "F2": -0.81, "P3": 2.28, "F4": -0.82, "F5": -0.8, "F6": -0.82, "P7": 2.29, "F8": -0.81, "F9": -0.8, "F10": -0.81, "P11": 2.27, "F12": -0.82, "F13": -0.8, "F14": -0.79, "P15": 2.37, "F16": -0.79, "F17": -0.79}, "work_function_eV": {"the_layer_alone": 3.52, "with_it": 4.5}, "wavenumbers_cm-1": "625i 18 22 26 29 32 39 45 49 50 55 60 72 79 79 82 167 178 179 207 214 215 217 218 220 325 339 340 344 345 349 358 359 389 390 398 491 496 498 504 653 687 762 763 770 776 778 779 782 783 811 826 828 868", "to_the_nearest_spectators_Å": ["F12–H(l) 2.32", "F10–H(l) 2.33", "F6–H(l) 2.42"], "structure_Å": "Co1 0.00 0.00 3.91; F2 -2.71 1.52 3.21; P3 -2.04 0.14 3.65; F4 -2.84 -0.78 2.63; F5 -3.00 -0.11 4.90; F6 0.30 -2.95 2.75; P7 0.97 -1.78 3.59; F8 2.40 -1.83 2.88; F9 1.38 -2.69 4.83; F10 2.52 1.77 3.00; P11 1.08 1.74 3.69; F12 0.49 2.99 2.90; F13 1.50 2.55 4.99; F14 -0.72 -1.27 6.74; P15 0.00 -0.07 6.00; F16 1.37 -0.12 6.78; F17 -0.67 1.11 6.82; H18 0.00 -0.07 1.98; Si(s) -0.03 -0.17 0.13; H(l) -1.36 4.38 2.83; H(l) 4.66 0.86 2.90; H(l) -0.10 -5.34 2.83"}}, "notes": ["In RPBE the reactant lies above the free molecule at this structure, so barriers and rates from that state mean little there."], "run_times": ["a search for a fragment's layers with the learned potential PET-MAD (234 atoms): 5,157 s on 16 vCPUs (AMD EPYC).", "anneals by molecular dynamics, and relaxations with a learned potential, and not DFT (180 atoms): 103 s on one shared H100.", "relaxations with a learned potential, and not DFT (180 atoms): 1 s on one shared H100.", "rev-vdW-DF2 relaxation of a slab in our DFT code, 4 runs (180 atoms): 101 to 228 s each on 16 vCPUs (AMD EPYC, Intel Xeon).", "rev-vdW-DF2 single point on a slab in our DFT code, with a search for lower electronic states, 3 runs (180 atoms): 67 to 1,001 s each on 16 vCPUs (AMD EPYC).", "a search for a fragment's poses with the learned potential PET-MAD (162 atoms): 2,260 s on 16 vCPUs (Intel Xeon).", "a search for a step's saddles with the learned potential PET-MAD, 2 runs (162 to 198 atoms): 1,853 to 1,886 s each on 16 vCPUs (AMD EPYC).", "a search for a fragment's poses among spectators with the learned potential PET-MAD (198 atoms): 1,700 s on 16 vCPUs (Intel Xeon).", "rev-vdW-DF2 search for a saddle and its ends in our DFT code, with the learned potential PET-MAD choosing the steps (198 atoms): 5,157 s on 16 vCPUs (Intel Xeon).", "r²SCAN+rVV10 single point on a slab in our DFT code, with a search for lower electronic states, 2 runs (180 to 198 atoms): 1,138 to 1,462 s each on 16 vCPUs (Intel Xeon).", "optB88-vdW single point on a slab in our DFT code, with a search for lower electronic states, 2 runs (180 to 198 atoms): 148 to 173 s each on 16 vCPUs (Intel Xeon).", "RPBE single point on a slab in our DFT code, with a search for lower electronic states, 2 runs (180 to 198 atoms): 136 to 325 s each on 16 vCPUs (Intel Xeon).", "a run of our DFT code that needed more memory (198 atoms): 421 s on 16 vCPUs (Intel Xeon).", "rev-vdW-DF2 single point on a slab in our DFT code, with a search for lower electronic states (198 atoms): 419 s on 32 vCPUs (AMD EPYC).", "rev-vdW-DF2 force constants of an adsorbate by finite differences in our DFT code, 3 runs (198 atoms): 1,082 to 2,639 s each on 16 vCPUs (AMD EPYC, Intel Xeon)."]}